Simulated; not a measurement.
{"formula": "W2MoTe2Se4", "space_group": "P3m1", "property": "electric field gradients and quadrupole couplings", "method": {"name": "r²SCAN+rVV10", "program": "dft", "known_error": "In our tests on 74 crystals, 83 quadrupole couplings of various elements lay typically 10% from the measured ones, and within 25% four times in five, though small ones can be far off."}, "notes": ["The gradients are for atoms at rest. Vzz is the tensor's principal value of largest size. A coupling is the size of eQVzz/h, for the isotope's tabulated quadrupole moment Q (Stone, IAEA, INDC(NDS)-0833, 2021). A site's number counts its element's sites in the structure's order.", "Spin–orbit coupling is left out, which can move the gradients at and beside W and Te. In our tests it moved some heavy elements' by next to nothing, and Bi's in Bi₂Se₃ by over half.", "We haven't compared a gradient at W1 and W2 with measurement, so the known error doesn't cover it.", "The remaining notes are on the crystal's structure and ground state.", "The ground state's two gaps alone don't show whether spin–orbit coupling has inverted the bands.", "Without spin–orbit coupling, a narrow gap in r²SCAN+rVV10 of a compound of Sb, Te, Hg or Tl can be too wide as well as too narrow.", "With spin–orbit coupling a gap in r²SCAN+rVV10 is usually too narrow, unless the bands are inverted, so it needn't be nearer the real one than the gap without."], "caution": "The crystal's structure or ground state is in some doubt; see the notes after the results.", "structure": {"cell": {"a": 3.376, "c": 20.891}, "sites": [["W", "1a", 0, 0, 0], ["W", "1b", "1/3", "2/3", 0.3297], ["Mo", "1a", 0, 0, 0.6406], ["Te", "1b", "1/3", "2/3", 0.0893], ["Te", "1b", "1/3", "2/3", 0.9107], ["Se", "1a", 0, 0, 0.2512], ["Se", "1a", 0, 0, 0.4081], ["Se", "1b", "1/3", "2/3", 0.5623], ["Se", "1b", "1/3", "2/3", 0.7188]], "relaxed_in": "r²SCAN+rVV10", "starting_structure": "a calculated one from the Alexandria database"}, "values": {"sites": {"W1": {"Vzz_1e21_V_per_m2": -12.0, "asymmetry": 0.0}, "W2": {"Vzz_1e21_V_per_m2": -19.5, "asymmetry": 0.0}, "Mo": {"Vzz_1e21_V_per_m2": -8.02, "asymmetry": 0.0, "Vzz_axis": "along c", "isotope": "95Mo", "quadrupole_coupling_size_MHz": 4.27, "highest_NQR_line_MHz": 1.28}, "Te1": {"Vzz_1e21_V_per_m2": -14.6, "asymmetry": 0.0}, "Te2": {"Vzz_1e21_V_per_m2": -15.1, "asymmetry": 0.0}, "Se1": {"Vzz_1e21_V_per_m2": -9.45, "asymmetry": 0.0}, "Se2": {"Vzz_1e21_V_per_m2": -9.67, "asymmetry": 0.0}, "Se3": {"Vzz_1e21_V_per_m2": -11.1, "asymmetry": 0.0}, "Se4": {"Vzz_1e21_V_per_m2": -11.4, "asymmetry": 0.0}}}, "ground_state": {"method": "r²SCAN+rVV10", "program": "dft", "energy_above_hull_meV_per_atom": 66, "magnetic_order": "none"}, "notes_on_the_results": {"notes": ["By Löwdin's projections, Mo's d orbitals hold 5.21 electrons, and dxy + dx²−y² − (dxz + dyz)/2 − dz² is −0.01, with z along the axis of Vzz. These counts move charge from anions to cations, so they compare only between sites with like neighbours, and to about 0.03 electron. A positive imbalance makes Vzz more positive, but uneven p orbitals, which aren't counted, often outweigh it.", "The remaining notes are on the crystal's structure and ground state.", "Another structure of this formula, one from the Materials Project in space group P-6m2, lies 26 meV per atom below the crystal."]}, "run_times": {"this_property": ["r²SCAN+rVV10 single point with electric field gradients (9 atoms, 242 k-points): 35 s on 4 vCPUs (AMD EPYC).", "r²SCAN+rVV10 single point (9 atoms, 242 k-points): 42 s on 4 vCPUs (AMD EPYC).", "Together these used 5.1 vCPU-minutes."]}}